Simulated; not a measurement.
{"formula": "Li3AmO4", "space_group": "I4/mmm", "property": "altermagnetism and spin splitting", "method": {"name": "r²SCAN", "program": "dft", "known_error": "Its classing of a given order agreed with a second analysis for all 137 antiferromagnets in our tests, so it is as sure as the calculated order and structure."}, "notes": ["These values belong to the calculated collinear order, which may well not be the real one, and another order would have others.", "The values leave out spin–orbit coupling.", "The remaining notes are on the crystal's structure and ground state.", "Nearly all the compounds of Am from which the hull is built are copies of like elements' compounds, so a missing competing phase is likelier than usual.", "A partly filled 5f shell has several states in r²SCAN, and a calculation can end in one that is up to 0.1 eV per atom above the lowest, with another gap and another ranking of the magnetic orders. In our tests against measurement, r²SCAN bound trivalent americium too weakly, by about 0.8 eV for each Am atom, and tetravalent by 0.4. So it can make americium divalent where it really isn't.", "The moments on americium are the spins alone, without the orbital moment, which opposes the spin and is usually as large or larger. The real moments on americium, and their order, may be quite different, or they may vanish.", "r²SCAN puts the filled 5f levels of americium too high and the empty ones too low, so the real gap may be much wider than r²SCAN's, as it was by 1.5 to 2 eV in our tests of three dioxides.", "With spin–orbit coupling a gap in r²SCAN is usually too narrow, so it needn't be nearer the real one than the gap without.", "r²SCAN can choose the wrong magnetic order, or give one to a crystal that really has none."], "structure": {"cell": {"a": 4.406, "c": 8.352}, "sites": [["Li", "2a", 0, 0, 0], ["Li", "4d", 0, 0.5, 0.25], ["Am", "2b", 0, 0, 0.5], ["O", "4c", 0, 0.5, 0], ["O", "4e", 0, 0, 0.2635]], "relaxed_in": "r²SCAN", "starting_structure": "a guess, made by putting other elements into another crystal's structure, with its cell estimated from like compounds, by learned potentials and a fit to DFT's volumes"}, "values": {"is_altermagnet": false, "largest_spin_moment_within_a_sphere_μB": 3.73}, "ground_state": {"method": "r²SCAN", "program": "dft", "energy_above_hull_meV_per_atom": 0, "magnetic_order": "antiferromagnetic"}, "notes_on_the_results": {"notes": ["In the calculated order, spins are opposed in all of the Am–Am pairs at 4.41 Å and in half at 5.21 Å. The real crystal's pattern can be another.", "It isn't an altermagnet, since a translation takes one spin's atoms to the other's, which makes the two spins' bands the same at every k-point. None of the orders that were searched is one."]}}